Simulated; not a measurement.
{"formula": "ZrSe2", "space_group": "P-3m1", "property": "an insulator's quasiparticle gap, with spin–orbit coupling", "method": {"name": "G₀W₀ with spin–orbit coupling, starting from the crystal as relaxed in r²SCAN+rVV10", "program": "dft", "run_in": "G₀W₀ with spin–orbit coupling", "as_run": ["G₀W₀ from r²SCAN, by the DFT code, on the structure that r²SCAN+rVV10 relaxed in the DFT code, with the screening's full dependence on frequency and without phonons. Each band edge is then moved as spin–orbit coupling moves it in r²SCAN."], "by_quantity": ["band gap, least direct gap: G₀W₀ from r²SCAN, plus r²SCAN's shift by spin–orbit coupling"], "in_general": "One step of many-body perturbation theory corrects the band edges, usually r²SCAN's. With elements beyond Ni, each then moves as spin–orbit coupling moves it in r²SCAN. Excitons and phonons are left out. On 23 heavy-atom crystals it missed measured gaps by 0.2 eV on average and 0.9 at worst, mostly too wide. Beyond those, CsF's was 0.8 too narrow. Copper's filled d levels make gaps about 1 eV too narrow, probably partly because our basis is incomplete. The DFT code calculates the quasiparticle levels, and r²SCAN's with and without the coupling. Our own scripts extrapolate the first in plane waves and k-points, interpolate them onto the crystal's denser bands, and add the coupling's effect.", "caveats": ["No parameter was fitted to measurement, but r²SCAN is G₀W₀'s usual start here because it came nearest to measured gaps in tests, which may have included this crystal."]}, "notes": ["G₀W₀ from r²SCAN, by the DFT code, on the structure that r²SCAN+rVV10 relaxed in the DFT code, with the screening's full dependence on frequency and without phonons. Each band edge is then moved as spin–orbit coupling moves it in r²SCAN."], "values": {"band_gap_by_G₀W₀_plus_r²SCAN's_shift_by_spin–orbit_coupling_in_eV": 1.08, "least_direct_gap_by_G₀W₀_plus_r²SCAN's_shift_by_spin–orbit_coupling_in_eV": 1.88, "excess_of_the_least_direct_gap_over_the_band_gap_by_G₀W₀_plus_r²SCAN's_shift_by_spin–orbit_coupling_in_eV": 0.8}, "structure": {"cell": {"a": 3.788, "c": 6.183}, "sites": [["Zr", "1a", 0, 0, 0], ["Se", "2d", "1/3", "2/3", 0.2537]], "relaxed_in": "r²SCAN+rVV10", "starting_structure": "a calculated one from the Materials Project"}, "notes_on_the_results": {"notes": ["Band gap in G₀W₀, with spin–orbit coupling: 1.08 eV, indirect, from Γ to L. The least direct gap is 1.88 eV, at Γ. Without the coupling the band gap is 1.21 eV. The steps and the error that follow are of that gap.", "In r²SCAN without rVV10, G₀W₀'s two edge states lie 0.61 eV apart. With bare exact exchange in place of r²SCAN's exchange and correlation they would lie 6.7 eV apart, so screening takes back 5.4 eV. The quasiparticles' weights Z are 0.75 at the top and 0.75 at the bottom.", "Convergence: 240 k-points, with the screening and the empty bands cut off at 100 eV, give an unconverged 1.05 eV. Extrapolating the mesh, from 144 and 240 points, changes that by +0.05 eV. Extrapolating the basis, by runs with harder PAW files and cutoffs of up to 400 eV on a coarser mesh, and by a remainder that is fitted to higher cutoffs in small cells, changes it by +0.11 eV. The numerical error is about ±0.07 eV, mostly from the basis."], "on_the_method": {"caveats": ["The numerical error is about ±0.07 eV, mostly from the basis."], "uncertainty_of_the_calculation": {"band gap": "0.07 eV"}}}, "run_times": {"this_calculation": ["G₀W₀@r²SCAN quasiparticle energies with their ground state, 5 runs (3 atoms): from 3 s (2×2×2 k-mesh, 196 bands, 100 eV screening cutoff) to 3.5 min (2×2×2 k-mesh, 1,418 bands, 400 eV screening cutoff) on 4 vCPUs, summing to 7.8 min.", "G₀W₀@r²SCAN quasiparticle energies with their ground state (3 atoms, 240 k-points, 196 bands, 100 eV screening cutoff): 3.1 min on 16 vCPUs (AMD EPYC).", "r²SCAN+rVV10 single point with band energies (3 atoms, 320 k-points, bands at 45 k-points): 3 s on 4 vCPUs (AMD EPYC).", "r²SCAN single point, 2 runs (3 atoms): 1 s (144 k-points) and 2 s (576 k-points) on 4 vCPUs (AMD EPYC).", "r²SCAN single point with band energies, 3 runs (3 atoms, 320 k-points): from 2 s (bands at 33 k-points) to 4 s (bands at 12 k-points) on 4 vCPUs, summing to 9 s.", "r²SCAN+SOC single point with band energies (3 atoms, 240 k-points, with a search for the band edges over many further k-points): 21 s on 4 vCPUs (AMD EPYC).", "Together these used 83 vCPU-minutes."]}}